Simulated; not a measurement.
{"formula": "CrRh4Ge2", "space_group": "R-3m", "property": "altermagnetism and spin splitting", "method": {"name": "r²SCAN", "program": "dft", "known_error": "Its classing of a given order agreed with a second analysis for all 137 antiferromagnets in our tests, so it is as sure as the calculated order and structure."}, "notes": ["These values belong to the calculated collinear order, which may well not be the real one, and another order would have others.", "The remaining notes are on the crystal's structure and ground state.", "r²SCAN puts the magnetic metals Cr, Fe and Co too low in energy beside many of their compounds, so one that has been made can seem unstable, most of all where that element is among its competing phases.", "r²SCAN can give a metal moments that are too large, or that the real one lacks, and can choose the wrong order."], "caution": "The crystal's structure or ground state is in some doubt; see the notes after the results.", "values": {"is_altermagnet": false, "largest_spin_moment_within_a_sphere_μB": 2.69}, "structure": {"cell": {"a": 4.153, "c": 20.413}, "sites": [["Cr", "3a", 0, 0, 0], ["Rh", "6c", 0, 0, 0.1246], ["Rh", "6c", 0, 0, 0.3741], ["Ge", "6c", 0, 0, 0.2458]], "relaxed_in": "r²SCAN", "starting_structure": "a calculated one from the Alexandria database"}, "ground_state": {"method": "r²SCAN", "program": "dft", "energy_above_hull_meV_per_atom": 21, "magnetic_order": "antiferromagnetic"}, "notes_on_the_results": {"notes": ["In the calculated order, spins are opposed in 2/3 of the Cr–Cr pairs at 4.15 Å. The real crystal's pattern can be another.", "It isn't an altermagnet, since a translation takes one spin's atoms to the other's, which makes the two spins' bands the same at every k-point. None of the orders that were searched is one.", "The remaining notes are on the crystal's structure and ground state.", "A non-collinear magnetic order, of which none was calculated, is likely to be lower."]}}